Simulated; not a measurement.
{"formula": "ZrOsSi", "space_group": "Pnma", "property": "relaxed structure and formation energy", "method": {"name": "r²SCAN", "program": "dft", "known_error": "On alloys and other crystals with few anions or none in our tests, it missed measured formation enthalpies by 0.05 eV per atom and volumes by 1.5% on average. Its competing phases and elements may have used one too. Put on one zero, their energies agreed within 0.13 meV per atom in nine of ten, but about one magnetic run in fifty ended in another state."}, "notes": ["A learned potential took the relaxation's first steps, and DFT finished it. No distortion of lower symmetry was looked for, except any that an order of spins or orbitals brings, so the crystal may be unstable against one.", "The values with spin–orbit coupling rest on a further run, with no atom moved. All the others leave it out.", "The hull is built from a list of measured and predicted phases of these elements, in the same method. Most of those were relaxed by a learned potential and then loosely by DFT, which in a few left the potential's cell as it was.", "In our tests the cohesive energies of 22 transition metals missed by 0.4 eV per atom on average, and a compound carries its elements' errors in proportion.", "The states at the Fermi level are averaged over about 0.1 eV.", "The formation energy is relative to ω-Zr (lower in r²SCAN than its usual form), hcp Os and diamond Si."], "values": {"formation_energy_eV_per_atom": -0.906, "energy_above_hull_meV_per_atom": 5, "cohesive_energy_eV_per_atom": 7.07, "band_gap_eV": 0.0, "states_at_fermi_level_per_eV_per_atom": 0.13, "unenhanced_sommerfeld_coefficient_mJ_per_K2_per_mol_of_atoms": 0.32, "density_g_per_cm3": 10.58, "volume_Å3_per_atom": 16.19, "magnetic_order": "none", "formation_energy_with_spin_orbit_eV_per_atom": -0.902, "band_gap_with_spin_orbit_eV": 0.0, "states_at_fermi_level_with_spin_orbit_per_eV_per_atom": 0.13, "dimensions_of_bonding": 3, "is_polar": false, "nearest_neighbours_Å": {"Os–Si": 2.44, "Zr–Si": 2.81}, "neighbours": {"Zr": "5 Si (2 at 2.81, 2 at 2.84 and 1 at 2.90 Å), 6 Os at 2.88 to 3.09 Å and 4 Zr (2 at 3.36 and 2 at 3.43 Å)", "Os": "4 Si (1 at 2.44, 2 at 2.45 and 1 at 2.52 Å), 6 Zr at 2.88 to 3.09 Å and 2 Os at 3.04 Å [distorted cuboctahedron]", "Si": "4 Os (1 at 2.44, 2 at 2.45 and 1 at 2.52 Å) and 5 Zr (2 at 2.81, 2 at 2.84 and 1 at 2.90 Å)"}, "shortest_distances_of_other_pairs_Å": {"Si–Si": 3.75}, "lowest_mixture_of_other_formulas": [{"formula": "Zr4Os7Si6", "space_group": "Im-3m", "share_of_atoms": 0.472, "formation_energy_eV_per_atom": -0.729, "structure_is_from": "Alexandria"}, {"formula": "Zr2OsSi2", "space_group": "P4/mbm", "share_of_atoms": 0.417, "formation_energy_eV_per_atom": -0.927, "structure_is_from": "OQMD"}, {"formula": "ZrOs", "space_group": "Pm-3m", "share_of_atoms": 0.111, "formation_energy_eV_per_atom": -0.625, "structure_is_from": "the Materials Project"}], "energy_above_that_mixture_meV_per_atom": -106}, "structure": {"cell": {"a": 6.44, "b": 4.071, "c": 7.41}, "sites": [["Zr", "4c", 0.0083, 0.25, 0.1857], ["Os", "4c", 0.1616, 0.25, 0.5588], ["Si", "4c", 0.2896, 0.25, 0.8794]], "relaxed_in": "r²SCAN", "before_relaxation": {"source": "a calculated one from the Materials Project", "space_group": "Pnma", "cell": {"a": 6.436, "b": 4.07, "c": 7.422}, "sites": [["Zr", "4c", 0.0092, 0.25, 0.1853], ["Os", "4c", 0.1624, 0.25, 0.5586], ["Si", "4c", 0.29, 0.25, 0.879]]}}, "measured": ["The measured superconducting critical temperature is about 1.7 K (quoted by Ghosh et al., arXiv:2310.04105, 2023)."], "notes_on_the_results": {"notes": ["The crystal lies 5 meV per atom above another structure of this formula, one built by analogy with a form of HfOsSi, in space group Ima2. That structure has a formation energy of −0.911 eV per atom and 15.9 Å³ per atom, and is listed with 18 atoms in its primitive cell. On its own mesh of k-points, that structure's gap is zero in r²SCAN.", "The relaxed crystal is itself among the listed phases, one from the Materials Project, and the Materials Project or the COD lists a sample in its space group.", "No lower state came from starting with parallel spins.", "It has no gap, as the valence and conduction bands overlap, by at least 0.23 eV.", "With spin–orbit coupling it has no gap, as the valence and conduction bands overlap by at least 0.23 eV. Without it there is none, as they overlap by at least 0.23 eV. The two overlaps come from different k-points, so a change in them needn't all be the coupling's."]}, "run_times": {"relaxation_and_ground_state": ["r²SCAN single point, 5 runs (12 atoms): from 12 s (168 k-points, light settings) to 25 s (450 k-points) on 4 vCPUs (AMD EPYC), summing to 89 s.", "r²SCAN relaxation (12 atoms, 224 k-points, 7 steps): 15 s on 16 vCPUs (AMD EPYC).", "r²SCAN single point with band energies, 2 runs (12 atoms, 224 k-points): 17 s (bands at 226 k-points) and 27 s (bands at 651 k-points) on 16 vCPUs (AMD EPYC).", "r²SCAN single point with band energies, 2 runs (12 atoms, 224 k-points): 15 s (bands at 7 k-points) and 16 s (bands at 8 k-points) on 4 vCPUs (AMD EPYC).", "r²SCAN single point with density of states (12 atoms, 108 k-points, 864-point k-mesh for the density of states): 9 s on 16 vCPUs (AMD EPYC).", "r²SCAN+SOC single point with density of states (12 atoms, 108 k-points, 864-point k-mesh for the density of states): 31 s on 16 vCPUs (AMD EPYC).", "r²SCAN+SOC single point with band energies (12 atoms, 108 k-points, bands at 15 k-points): 19 s on 16 vCPUs (AMD EPYC).", "Together these used 39 vCPU-minutes."]}}